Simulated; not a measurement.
{"formula": "NaBaYCl6", "space_group": "P-31c", "property": "band gap", "method": {"name": "HSE06, without phonons or spin–orbit coupling, but for the values that name the coupling", "program": "dft"}, "notes": ["HSE06's band edges were sought on its k-mesh, at points where the ground state's bands lie at or near their edges, and where its own levels pointed to a narrower gap. So a place that symmetry doesn't fix is usually taken from those bands, and is only rough.", "Coordinates of k are in the reciprocal axes of the conventional cell."], "values": {"band_gap_eV": 6.69, "gap_type": "indirect", "valence_top_at": "near k = (0.22, 0.11, 0)", "conduction_bottom_at": "M", "least_direct_gap_eV": 6.73, "least_direct_gap_at": "M", "band_gap_with_spin_orbit_eV": 6.68}, "structure": {"cell": {"a": 6.975, "c": 13}, "sites": [["Na", "2c", "1/3", "2/3", 0.25], ["Ba", "2b", 0, 0, 0], ["Y", "2d", "2/3", "1/3", 0.25], ["Cl", "12i", 0.0125, 0.3687, 0.6336]], "relaxed_in": "r²SCAN+rVV10", "starting_structure": "a calculated one from the Alexandria database"}, "ground_state": {"method": "r²SCAN+rVV10", "program": "dft", "energy_above_hull_meV_per_atom": 49, "band_gap_eV": 5.76, "magnetic_order": "none"}, "notes_on_the_results": {"notes": ["At their nearest, the two edges' k-points lie 0.25 Å⁻¹ apart.", "The gap with spin–orbit coupling is HSE06's, less the 0.01 eV that the coupling takes from the gap in r²SCAN on this structure."], "on_the_method": {"known_error": "In our tests on 19 halides to which it gave over 6 eV, HSE06 was 2 eV narrower than the measured gap on average."}}, "run_times": {"this_property": ["HSE06 single point with band energies (18 atoms, 12 k-points, bands at 3 k-points): 22 s on 16 vCPUs (AMD EPYC).", "r²SCAN single point, 2 runs (18 atoms): 13 s (75 k-points) and 14 s (32 k-points) on 4 vCPUs (Intel Xeon).", "r²SCAN single point with band energies, 2 runs (18 atoms, 32 k-points): 11 s (bands at 26 k-points) and 12 s (bands at 19 k-points) on 16 vCPUs (Intel Xeon).", "r²SCAN+SOC single point with band energies (18 atoms, 32 k-points, with a search for the band edges over many further k-points): 18 s on 16 vCPUs (AMD EPYC).", "Together these used 19 vCPU-minutes.", "Of these, the runs added for a study of the band edges with spin–orbit coupling (methods run: r²SCAN, r²SCAN+SOC) used 13 vCPU-minutes.", "A calculation may also rest on runs that weren't added for it."]}}